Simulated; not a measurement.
{"formula": "Gd(SO4)(OH)", "space_group": "P2_1/c", "property": "relaxed structure and formation energy", "method": {"name": "r²SCAN", "program": "dft", "known_error": "On oxides and halides in our tests, it missed measured formation enthalpies by 0.07 eV per atom and volumes by 1% on average. Its competing phases and elements may have used any of our builds. Put on one zero, their energies agreed within 0.13 meV per atom in nine of ten, but about one magnetic run in fifty ended in another state."}, "notes": ["The hull is built from a list of measured and predicted phases of these elements, in the same method. Most of those were relaxed by a learned potential and then loosely by DFT, which in a few left the potential's cell as it was.", "A label such as O1 counts that element's sites, in the structure's order.", "Our list of phases has no other structure of this formula, so none was compared.", "The gap in r²SCAN is typically 20 to 30% too narrow, by our tests.", "r²SCAN can choose the wrong magnetic order, or give one to a crystal that really has none."], "caution": "Some of these results are doubtful; see the notes after them.", "structure": {"cell": {"a": 4.413, "b": 12.254, "c": 6.953, "beta": 111.02}, "sites": [["Gd", "4e", 0.1639, 0.0618, 0.3014], ["H", "4e", 0.2128, 0.6541, -0.0206], ["S", "4e", 0.4119, 0.1475, 0.8917], ["O", "4e", 0.1982, 0.0687, 0.9511], ["O", "4e", 0.2353, 0.2503, 0.8268], ["O", "4e", 0.235, 0.5826, 0.0432], ["O", "4e", 0.2917, 0.6661, 0.431], ["O", "4e", 0.4808, 0.0991, 0.7176]], "relaxed_in": "r²SCAN", "before_relaxation": {"source": "a measured one from the Crystallography Open Database", "space_group": "P2_1/c", "cell": {"a": 4.399, "b": 12.219, "c": 6.919, "beta": 111.12}, "sites": [["Gd", "4e", 0.1632, 0.0622, 0.3015], ["H", "4e", 0.204, 0.646, 0], ["S", "4e", 0.4094, 0.1474, 0.8906], ["O", "4e", 0.1965, 0.0687, 0.9509], ["O", "4e", 0.2314, 0.2496, 0.8245], ["O", "4e", 0.2345, 0.583, 0.0425], ["O", "4e", 0.2935, 0.6662, 0.4324], ["O", "4e", 0.4772, 0.0982, 0.7166]]}}, "values": {"formation_energy_eV_per_atom": -2.255, "energy_above_hull_meV_per_atom": 0, "cohesive_energy_eV_per_atom": 5.19, "band_gap_eV": 4.71, "gap_is_direct": false, "least_direct_gap_eV": 4.73, "density_g_per_cm3": 5.11, "volume_Å3_per_atom": 10.97, "magnetic_order": "antiferromagnetic", "kind_of_order_is_decided_in_this_method": false, "net_moment_μB_per_formula_unit": 0.0, "dimensions_of_bonding": 3, "is_polar": false, "nearest_neighbours_Å": {"H–O": 0.97, "S–O": 1.46, "Gd–O": 2.32}, "neighbours": {"Gd": "9 O at 2.32 to 2.76 Å [1 more O at 3.43 Å]", "H": "1 O at 0.97 Å, facing 1 O at 2.27 Å (O–H···O 161°)", "S": "4 O (2 at 1.46, 1 at 1.47 and 1 at 1.51 Å)", "O1 and O5": "1 S at 1.47 to 1.51 Å and 2 Gd at 2.49 to 2.76 Å", "O2 and O4": "1 S at 1.46 Å and 1 Gd at 2.32 to 2.44 Å", "O3": "1 H at 0.97 Å and 3 Gd (1 at 2.38, 1 at 2.39 and 1 at 2.49 Å)"}, "shortest_distances_of_other_pairs_Å": {"Gd–Gd": 3.58}, "lowest_mixture_of_other_formulas": [{"formula": "Gd2(SO4)3", "space_group": "C2/c", "share_of_atoms": 0.531, "formation_energy_eV_per_atom": -2.289, "structure_is_by_analogy": true}, {"formula": "Gd2O2(SO4)", "space_group": "C2/c", "share_of_atoms": 0.281, "formation_energy_eV_per_atom": -2.904, "structure_is_by_analogy": true}, {"formula": "H2O", "space_group": "Cmc2_1", "share_of_atoms": 0.188, "formation_energy_eV_per_atom": -1.045, "structure_is_from": "the Materials Project"}], "energy_above_that_mixture_meV_per_atom": -26}, "measured": ["Measured at 100 K: a = 4.399 Å, b = 12.219 Å, c = 6.919 Å and β = 111.12° (Zehnder et al., Inorganic Chemistry, 2011; COD 4324282). The relaxed volume is 1.2% larger. In the measured cell, the relaxed fractional coordinates put every atom but H within 0.03 Å of its measured place, and every H within 0.19 Å. A measured place of H is often rough, above all where it was found with X-rays, which hardly see H and put it too near the atom that it is bonded to.", "Measured: volume 10.84 Å³/atom (100 K, diffraction)."], "notes_on_the_results": {"notes": ["DFT reaches this structure both by itself and after a learned potential has taken the relaxation's first steps. No distortion of lower symmetry was looked for, except any that an order of spins or orbitals brings, so the crystal may be unstable against one.", "The lowest orders that were compared lie within 1 meV per magnetic atom of each other, so in this method the crystal would order only below about 10 K, if at all, unless other pairs of spins couple more strongly.", "Through its 9 O, Gd shares a face with 1 Gd, edges with 2 Gd, and corners with 2 Gd and 6 S. Through its 4 O, S shares corners with 6 Gd.", "The formation energy is relative to ferromagnetic hcp Gd, H₂ molecules, orthorhombic S₈ and O₂ molecules.", "The relaxed crystal is itself among the listed phases, one from the Materials Project, and the Materials Project or the COD lists a sample in its space group.", "The magnetic order is undecided, since the lowest states are too close to rank with confidence.", "The band gap is indirect, from the zone-boundary point k = (0.5, 0.5, −0.5) to the zone-boundary point k = (0, 0.5, 0). The least direct gap lies at the zone-boundary point k = (0.5, 0.5, −0.5). Here k is in the reciprocal axes of the conventional cell."]}, "run_times": {"relaxation_and_ground_state": ["The learned potential PET-OMat, first guess at the structure, which DFT may not use (32 atoms): 10 s on 4 vCPUs (Intel Xeon).", "r²SCAN single point, 21 runs (spin-polarised): from 8 s (32 atoms, 30 k-points, light settings) to 60 s (32 atoms, 108 k-points) on 16 vCPUs, summing to 7.6 min.", "r²SCAN relaxation, 2 runs (32 atoms, spin-polarised): 25 s (20 k-points, 7 steps) and 34 s (24 k-points, 8 steps) on 16 vCPUs (AMD EPYC).", "r²SCAN single point with band energies, 2 runs (32 atoms, 108 k-points, spin-polarised): 71 s (bands at 32 k-points) and 1.7 min (bands at 84 k-points) on 16 vCPUs (AMD EPYC).", "Together these used 3.1 vCPU-hours."]}}